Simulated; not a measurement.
{"formula": "BaAmO3", "space_group": "C2/c", "property": "orbital make-up of the electronic states", "method": {"name": "r²SCAN, with Löwdin's projections of the states", "program": "our DFT code", "known_error": "In our tests on 61 crystals, our DFT code and VASP agreed within 0.05 eV on a centre and 1 point on a share nine times in ten, but another choice of orbitals often changes a share by 10 to 60% of itself, and typically moves a centre by 0.1 eV, or by 0.3 for an early metal's d and 0.7 for a metal's p."}, "notes": ["Our DFT code projects the states on free atoms' orbitals, made orthogonal by Löwdin's method, and our own script averages over energy, so counts and shares are approximate.", "A shell's centre is the mean energy of the middle 80% of its filled states, over all its element's atoms, and its marks are the means around their 10% and 90% points. Its count includes its share of the bonds, so a formally empty shell has one too.", "What a shell has below the lowest energy that is counted, as in the 2s bands of N, O and F, is left out, so its count can be short.", "Energies are from the valence-band top, and states are counted down to −12 eV, or −17 for Ba 5p. A shell may have gaps between its marks, so its centre is a mean and needn't be a level. Weight in a distant band can pull a mark far out, and the centre too.", "In reality the 5f states of Am are much changed by spin–orbit coupling and by correlation, which are left out, so their figures are only a rough guide.", "The shares of the highest filled and the lowest empty state are means over any states that are degenerate with them. Those within 0.3 eV can differ, since a flatter band nearby can outweigh that state.", "The rest of the states lies in shells that aren't named, such as most elements' outer s, or in no orbital, as between the atoms. Most metals' empty p shells aren't projected on, so their neighbours' counts and shares take in part of that weight.", "The empty d shell of Ba is projected on for the shares, and not for the counts.", "The d shells of Ba and Am are wide enough to take in part of the neighbours' states, so their weight in the filled states can be too high.", "These states are calculated without spin–orbit coupling, which would split Ba 5p.", "The remaining notes are on the crystal's structure and ground state.", "Nearly all the compounds of Am from which the hull is built are copies of like elements' compounds, so a missing competing phase is likelier than usual.", "A partly filled 5f shell has several states in r²SCAN, and a calculation can end in one that is up to 0.1 eV per atom above the lowest, with another gap and another ranking of the magnetic orders. An order of the 5f electrons can distort a crystal far more here than it really does: in our tests it strained a cubic one by 3.5%. In our tests against measurement, r²SCAN bound trivalent americium too weakly, by about 0.8 eV for each Am atom, and tetravalent by 0.4. So it can make americium divalent where it really isn't.", "r²SCAN puts the filled 5f levels of americium too high and the empty ones too low, so the real gap may be much wider than r²SCAN's, as it was by 1.5 to 2 eV in our tests of three dioxides.", "r²SCAN can choose the wrong magnetic order, or give one to a crystal that really has none."], "caution": "The crystal's structure or ground state is in some doubt; see the notes after the results.", "values": {"filled_shells": {"Ba 5p": {"electrons_per_atom": 5.9, "centre_eV": -12.19, "lower_mark_eV": -12.4, "upper_mark_eV": -11.5}, "Am 6d": {"electrons_per_atom": 1.4, "centre_eV": -3.72, "lower_mark_eV": -4.5, "upper_mark_eV": -2.6}, "Am 5f": {"electrons_per_atom": 5.9, "centre_eV": -1.25, "lower_mark_eV": -3.3, "upper_mark_eV": -0.3}, "O 2p": {"electrons_per_atom": 4.8, "centre_eV": -3.01, "lower_mark_eV": -4.2, "upper_mark_eV": -1.8}}, "shares_within_0.3_eV_of_the_valence_band_top_percent": {"Am 5f": 70, "O 2p": 25, "Am 6d": 1, "Ba 5d": 1, "the rest": 3}, "shares_within_0.3_eV_of_the_conduction_band_bottom_percent": {"Am 5f": 76, "O 2p": 17, "Am 6d": 1, "Ba 5d": 1, "the rest": 4}, "shares_of_the_highest_filled_state_percent": {"Am 5f": 70, "O 2p": 25, "Ba 5d": 1, "the rest": 4}, "shares_of_the_lowest_empty_state_percent": {"Am 5f": 81, "O 2p": 12, "Ba 5d": 2, "Am 6d": 1, "the rest": 4}}, "structure": {"cell": {"a": 10.604, "b": 6.238, "c": 6.153, "beta": 124.82}, "sites": [["Ba", "4e", 0, 0.2446, 0.25], ["Am", "4c", 0.25, 0.25, 0], ["O", "4e", 0, 0.8025, 0.25], ["O", "8f", 0.2274, 0.4524, 0.6927]], "relaxed_in": "r²SCAN", "starting_structure": "a guess, made by putting other elements into another crystal's structure, with its cell estimated from like compounds, by learned potentials and a fit to DFT's volumes"}, "ground_state": {"method": "r²SCAN", "program": "our DFT code", "energy_above_hull_meV_per_atom": 0, "magnetic_order": "antiferromagnetic"}, "notes_on_the_results": {"notes": ["The highest energy at which Ba 5p holds most of the states is −12.00 eV, and the next band begins 7.20 eV above that.", "The remaining notes are on the crystal's structure and ground state.", "The crystal's relaxation began in space group R-3c with 10 atoms in the primitive cell, and didn't keep that symmetry.", "The ground state's moments on americium are the spins alone, without the orbital moments that spin–orbit coupling brings. The real moments on americium, and their order, may be quite different, or they may vanish."]}, "run_times": {"this_property": ["Our DFT code, r²SCAN single point with density of states, 2 runs (20 atoms, 100 k-points, 567-point k-mesh for the density of states, spin-polarised): 65 to 66 s each on 16 vCPUs (AMD EPYC).", "Of these, the runs added for the analysis of the shells (methods run: r²SCAN) used 18 vCPU-minutes.", "Of these, the runs added for the analysis of the band edges (methods run: r²SCAN) used 17 vCPU-minutes.", "A calculation may also rest on runs that weren't added for it."]}}